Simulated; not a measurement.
{"material": "amorphous Sc₀.₇Zr₀.₃O₁N₀.₄₃ on Ge", "family": "amorphous insulators on silicon, germanium and other cubic channels", "design": {"channel": "Ge", "host": "Sc", "guest": "Zr", "share": 0.3, "nitrogen": 0.3}, "what": "one periodic stack of amorphous Sc₀.₇Zr₀.₃O₁N₀.₄₃ and Ge(001), with two interfaces", "formula": "Sc37Zr16Ge88N27O63", "method": "A stack is periodic, with two abrupt interfaces on Ge(001), and has no native oxide, interlayer, hydrogen or fixed charge. The insulator has just enough extra anions to take the electrons of the faces' cut bonds. The insulator was melted and quenched between the faces by the learned potential PET-MAD, with every mass set to 25 u, under restraints that keep the channel whole, its back bonds free of anions, the anions apart and the film unpolarised. Then r²SCAN relaxed it for up to about eight steps at one k-point, with the channel's inner planes held, and lined up the two sides by the potentials at their atoms. The insulator's edges are medians over 6 cells of the glass alone, which PET-MAD quenched and r²SCAN relaxed. They are from PBE0 with 1/ε∞ of exact exchange, in one snapshot of PET-MAD's zero-point and 300 K vibrations. The channel's edges are HSE06's at r²SCAN's lattice, with the valence edge raised as spin–orbit coupling raises r²SCAN's. The code is our DFT code, but for the channel's lattice and spin–orbit shift and the glass's ε∞, which are VASP's.", "check_against_measurements": {"summary": "This method failed its check, against internal photoemission from one group on 12 channels and photoemission from seven groups on silicon. Between channels, a change in the insulator's conduction edge over the channel's valence edge was 0.68 eV off (root mean square), where 0.5 was allowed and predicting no change gives 0.70. A change of insulator was 0.69 eV off for electrons, against 0.64, and 0.87 for holes, against 0.92. Without silica, both were about twice as far off as predicting no change. Against internal photoemission, the conduction edges of insulators other than silica lay 0.5 eV too low on silicon, on average, and 0.5 eV too high on germanium. Barriers for holes were 0.7 eV too high on average, and Al₂O₃'s and HfO₂'s on silicon 0.9 to 2.3 eV too high. Nine of the alloy channels weren't compared, SiGe among them. The channel's gap, which the barrier for electrons subtracts, is unchecked, as are the density, the permittivity and the bonds.", "properties": {}}, "caveats": ["The potential feels no long-range field, and it sets where the ions near the interface end up, and so the interface's dipole. Melting eight pairs again in r²SCAN moved their mean barriers by up to 0.7 eV, and the standard errors leave that out.", "A stack has a gap if r²SCAN gives it over 0.3 eV at its one k-point. The others are averaged in, and the mean is unsound if they are the majority.", "By our own rule, a cell is partly crystallised if its cations' strongest Bragg peak is over half a perfect crystal's. Glassy ones have 0.15 to 0.4 of it, and some lie between.", "The hybrid's gaps of these glasses can miss those of real films by about 2 eV either way. Silica's is 9.9 eV against a measured 8.9 (Afanas'ev and Stesmans, 2000)."], "this_stack": {"electron_barrier_ev": 1.772, "hole_barrier_ev": 1.498, "r2scan_gap_at_one_k_point_ev": 0.547}, "mean_of_all_stacks": {"electron_barrier_ev": 1.889, "hole_barrier_ev": 1.379, "percent_with_a_gap": 50.0}, "partly_crystallised": false, "strongest_bragg_peak_of_the_cations": 0.456, "mean_atom_of_the_channel_faces": {"bonds_to_insulator_anions": 1.938, "bonds_to_insulator_cations": 0.062, "bonds_along_the_face": 0.0, "share_with_under_four_bonds": 0.062}, "largest_force_left_ev_angstrom": 0.178, "quench_ps": 13.8, "structure_from_learned_potential": {"lattice_angstrom": [[11.361, 0.0, 0.0], [0.0, 11.361, 0.0], [0.0, 0.0, 30.894]], "sites_fractional": [["Ge", 0.9766, 0.9814, 0.4678], ["Ge", 0.289, 0.2792, 0.4657], ["Ge", 0.0016, 0.5366, 0.47], ["Ge", 0.2356, 0.7437, 0.4681], ["Ge", 0.5198, 0.0172, 0.4538], ["Ge", 0.719, 0.2357, 0.4603], ["Ge", 0.49, 0.4805, 0.4615], ["Ge", 0.7641, 0.7809, 0.4549], ["Ge", 0.124, 0.3845, 0.4243], ["Ge", 0.3722, 0.1329, 0.414], ["Ge", 0.1237, 0.8809, 0.4189], ["Ge", 0.3747, 0.6299, 0.4192], ["Ge", 0.6229, 0.3768, 0.4113], ["Ge", 0.8766, 0.1268, 0.4191], ["Ge", 0.6282, 0.8832, 0.4074], ["Ge", 0.875, 0.6292, 0.4142], ["Ge", 0.0046, 0.2551, 0.3732], ["Ge", 0.2489, 0.0008, 0.3701], ["Ge", 0.0038, 0.7526, 0.3693], ["Ge", 0.248, 0.5014, 0.3719], ["Ge", 0.4986, 0.2506, 0.3668], ["Ge", 0.7579, 0.0082, 0.3667], ["Ge", 0.4984, 0.7483, 0.3688], ["Ge", 0.7526, 0.502, 0.3683], ["Ge", 0.125, 0.125, 0.3218], ["Ge", 0.375, 0.375, 0.3218], ["Ge", 0.125, 0.625, 0.3218], ["Ge", 0.375, 0.875, 0.3218], ["Ge", 0.625, 0.125, 0.3218], ["Ge", 0.875, 0.375, 0.3218], ["Ge", 0.625, 0.625, 0.3218], ["Ge", 0.875, 0.875, 0.3218], ["Ge", 0.0, 0.0, 0.2758], ["Ge", 0.25, 0.25, 0.2758], ["Ge", 0.0, 0.5, 0.2758], ["Ge", 0.25, 0.75, 0.2758], ["Ge", 0.5, 0.0, 0.2758], ["Ge", 0.75, 0.25, 0.2758], ["Ge", 0.5, 0.5, 0.2758], ["Ge", 0.75, 0.75, 0.2758], ["Ge", 0.125, 0.375, 0.2298], ["Ge", 0.375, 0.125, 0.2298], ["Ge", 0.125, 0.875, 0.2298], ["Ge", 0.375, 0.625, 0.2298], ["Ge", 0.625, 0.375, 0.2298], ["Ge", 0.875, 0.125, 0.2298], ["Ge", 0.625, 0.875, 0.2298], ["Ge", 0.875, 0.625, 0.2298], ["Ge", 0.0, 0.25, 0.1839], ["Ge", 0.25, 0.0, 0.1839], ["Ge", 0.0, 0.75, 0.1839], ["Ge", 0.25, 0.5, 0.1839], ["Ge", 0.5, 0.25, 0.1839], ["Ge", 0.75, 0.0, 0.1839], ["Ge", 0.5, 0.75, 0.1839], ["Ge", 0.75, 0.5, 0.1839], ["Ge", 0.125, 0.125, 0.1379], ["Ge", 0.375, 0.375, 0.1379], ["Ge", 0.125, 0.625, 0.1379], ["Ge", 0.375, 0.875, 0.1379], ["Ge", 0.625, 0.125, 0.1379], ["Ge", 0.875, 0.375, 0.1379], ["Ge", 0.625, 0.625, 0.1379], ["Ge", 0.875, 0.875, 0.1379], ["Ge", 0.0083, 0.994, 0.0907], ["Ge", 0.2494, 0.2461, 0.0879], ["Ge", 0.0007, 0.5015, 0.0921], ["Ge", 0.2573, 0.7434, 0.0903], ["Ge", 0.4945, 0.0069, 0.0887], ["Ge", 0.7579, 0.2395, 0.0904], ["Ge", 0.5065, 0.4953, 0.0928], ["Ge", 0.7469, 0.7528, 0.0896], ["Ge", 0.1277, 0.3831, 0.0451], ["Ge", 0.3624, 0.115, 0.0349], ["Ge", 0.1235, 0.8587, 0.0434], ["Ge", 0.4041, 0.6318, 0.0457], ["Ge", 0.6218, 0.361, 0.0477], ["Ge", 0.8964, 0.1228, 0.0428], ["Ge", 0.6384, 0.9021, 0.0437], ["Ge", 0.8734, 0.6192, 0.0454], ["Ge", 0.9889, 0.2805, 0.9964], ["Ge", 0.2557, 0.9464, 0.9886], ["Ge", 0.9746, 0.7574, 0.9956], ["Ge", 0.2794, 0.497, 0.0046], ["Ge", 0.4819, 0.2681, 0.9943], ["Ge", 0.7914, 0.9912, 0.9926], ["Ge", 0.5227, 0.7758, 0.9963], ["Ge", 0.764, 0.4653, 0.0023], ["Zr", 0.5005, 0.2474, 0.6474], ["Sc", 0.1229, 0.2554, 0.8894], ["O", 0.9496, 0.4818, 0.879], ["O", 0.3772, 0.6403, 0.7229], ["Sc", 0.297, 0.7288, 0.9304], ["Zr", 0.3135, 0.8983, 0.5798], ["O", 0.1888, 0.0107, 0.7002], ["O", 0.1672, 0.6889, 0.8836], ["O", 0.0205, 0.1877, 0.6901], ["Sc", 0.3077, 0.9684, 0.7504], ["N", 0.8506, 0.3472, 0.9759], ["Zr", 0.251, 0.758, 0.6904], ["O", 0.6945, 0.4277, 0.5796], ["O", 0.2499, 0.1245, 0.7803], ["O", 0.4191, 0.3896, 0.8756], ["O", 0.9836, 0.0054, 0.6336], ["Sc", 0.5504, 0.4518, 0.8084], ["Sc", 0.7754, 0.2708, 0.5717], ["Zr", 0.7926, 0.5146, 0.7544], ["O", 0.8199, 0.6183, 0.6934], ["O", 0.7374, 0.3238, 0.5074], ["O", 0.643, 0.904, 0.749], ["O", 0.8372, 0.9778, 0.6995], ["Sc", 0.0786, 0.5564, 0.9166], ["Sc", 0.31, 0.4862, 0.8346], ["O", 0.7393, 0.1666, 0.7508], ["Sc", 0.3908, 0.2285, 0.7623], ["Zr", 0.2657, 0.7614, 0.8211], ["O", 0.6115, 0.1973, 0.5702], ["O", 0.1766, 0.5023, 0.5731], ["O", 0.6052, 0.5212, 0.8708], ["O", 0.0073, 0.8131, 0.558], ["O", 0.474, 0.0382, 0.8639], ["Sc", 0.1021, 0.0685, 0.8127], ["Zr", 0.0202, 0.8257, 0.6265], ["Zr", 0.5455, 0.9601, 0.8097], ["Zr", 0.7374, 0.2404, 0.9357], ["O", 0.627, 0.1148, 0.6646], ["N", 0.486, 0.9328, 0.5015], ["O", 0.8472, 0.3687, 0.7214], ["O", 0.7747, 0.2313, 0.8743], ["Sc", 0.5377, 0.9902, 0.7013], ["Sc", 0.0623, 0.838, 0.895], ["Zr", 0.27, 0.4234, 0.6231], ["Sc", 0.5289, 0.3531, 0.5452], ["O", 0.6206, 0.1205, 0.4822], ["O", 0.2199, 0.8064, 0.6252], ["O", 0.9807, 0.0398, 0.7687], ["O", 0.4744, 0.0595, 0.7612], ["Sc", 0.7887, 0.5155, 0.8576], ["O", 0.6443, 0.8774, 0.6649], ["N", 0.1201, 0.6389, 0.4834], ["Sc", 0.5045, 0.7125, 0.7724], ["Sc", 0.3033, 0.978, 0.8816], ["O", 0.7193, 0.9398, 0.5761], ["O", 0.2763, 0.1641, 0.8829], ["O", 0.393, 0.4025, 0.978], ["Sc", 0.4871, 0.7591, 0.5192], ["Zr", 0.5605, 0.0188, 0.5551], ["O", 0.4305, 0.6105, 0.9228], ["O", 0.1645, 0.4257, 0.8686], ["N", 0.4137, 0.0609, 0.5894], ["Sc", 0.5432, 0.7046, 0.8781], ["O", 0.8689, 0.8147, 0.7635], ["N", 0.4932, 0.825, 0.5781], ["O", 0.212, 0.5757, 0.9615], ["O", 0.3806, 0.8066, 0.8802], ["N", 0.5514, 0.2653, 0.939], ["Sc", 0.6291, 0.7688, 0.6152], ["Sc", 0.2191, 0.1846, 0.6856], ["O", 0.3793, 0.8348, 0.9797], ["O", 0.1947, 0.3282, 0.7224], ["O", 0.2364, 0.2062, 0.5117], ["O", 0.0292, 0.6429, 0.6098], ["Sc", 0.8502, 0.0521, 0.8761], ["O", 0.7321, 0.0319, 0.8249], ["O", 0.9075, 0.8835, 0.8647], ["Sc", 0.7873, 0.8002, 0.7006], ["N", 0.6105, 0.568, 0.7536], ["O", 0.1947, 0.8043, 0.7547], ["N", 0.1994, 0.9124, 0.9346], ["O", 0.6897, 0.5244, 0.9543], ["O", 0.0134, 0.1276, 0.8654], ["O", 0.8218, 0.1837, 0.6305], ["N", 0.4159, 0.3577, 0.4879], ["Sc", 0.7508, 0.2443, 0.6912], ["N", 0.4031, 0.8555, 0.7934], ["O", 0.0322, 0.3212, 0.799], ["Zr", 0.2761, 0.1737, 0.573], ["Sc", 0.8079, 0.7742, 0.8262], ["Zr", 0.5162, 0.4614, 0.9234], ["Sc", 0.4496, 0.212, 0.8761], ["Sc", 0.8295, 0.811, 0.5486], ["N", 0.9329, 0.5393, 0.5247], ["O", 0.4344, 0.6242, 0.8251], ["N", 0.1786, 0.2662, 0.6236], ["N", 0.189, 0.5911, 0.7985], ["O", 0.5574, 0.5297, 0.5128], ["N", 0.3993, 0.1798, 0.6945], ["N", 0.7296, 0.4101, 0.8059], ["O", 0.3813, 0.4238, 0.6759], ["Zr", 0.1221, 0.67, 0.5499], ["Sc", 0.001, 0.4453, 0.5777], ["O", 0.911, 0.4539, 0.6335], ["N", 0.8625, 0.8788, 0.4849], ["N", 0.7792, 0.071, 0.9413], ["O", 0.5332, 0.2514, 0.8163], ["O", 0.5911, 0.6204, 0.6508], ["Zr", 0.5231, 0.5163, 0.6963], ["Sc", 0.0166, 0.3288, 0.7354], ["O", 0.2012, 0.5716, 0.6716], ["N", 0.1715, 0.912, 0.8409], ["N", 0.9787, 0.6915, 0.9409], ["N", 0.3764, 0.4142, 0.7775], ["O", 0.6, 0.7607, 0.9458], ["Sc", 0.0043, 0.5799, 0.6722], ["Sc", 0.7096, 0.2323, 0.8107], ["Sc", 0.0167, 0.0129, 0.7046], ["O", 0.7532, 0.6863, 0.8807], ["O", 0.745, 0.6571, 0.582], ["Sc", 0.8014, 0.0033, 0.7632], ["O", 0.9549, 0.2769, 0.5687], ["N", 0.4032, 0.3324, 0.5921], ["O", 0.3874, 0.8792, 0.6986], ["N", 0.885, 0.6066, 0.8061], ["Sc", 0.0021, 0.181, 0.6222], ["O", 0.841, 0.8187, 0.6331], ["O", 0.0762, 0.2647, 0.9493], ["Sc", 0.7764, 0.7031, 0.9427], ["Sc", 0.7779, 0.0015, 0.6379], ["Zr", 0.0393, 0.4882, 0.8174], ["O", 0.6192, 0.7902, 0.8245], ["Sc", 0.0293, 0.7126, 0.757], ["N", 0.0446, 0.7651, 0.6907], ["Sc", 0.7383, 0.5476, 0.5307], ["Zr", 0.2452, 0.4966, 0.7358], ["N", 0.0381, 0.52, 0.7386], ["N", 0.2839, 0.7675, 0.5266], ["Sc", 0.7429, 0.517, 0.6356], ["N", 0.6277, 0.3747, 0.6727], ["O", 0.6954, 0.7227, 0.5041], ["O", 0.1857, 0.022, 0.575], ["N", 0.845, 0.8462, 0.9807]]}, "structure_after_r2scan": {"lattice_angstrom": [[11.361, 0.0, 0.0], [0.0, 11.361, 0.0], [0.0, 0.0, 30.894]], "sites_fractional": [["Ge", 0.9749, 0.9831, 0.4834], ["Ge", 0.2841, 0.2731, 0.4651], ["Ge", 0.9944, 0.535, 0.4704], ["Ge", 0.2285, 0.7412, 0.4698], ["Ge", 0.5161, 0.0121, 0.4535], ["Ge", 0.7183, 0.2311, 0.4587], ["Ge", 0.4851, 0.4758, 0.4611], ["Ge", 0.7609, 0.7815, 0.4575], ["Ge", 0.1195, 0.3811, 0.4241], ["Ge", 0.3695, 0.1282, 0.4133], ["Ge", 0.114, 0.8886, 0.421], ["Ge", 0.3725, 0.6301, 0.4187], ["Ge", 0.6228, 0.3757, 0.4103], ["Ge", 0.883, 0.1174, 0.4198], ["Ge", 0.6276, 0.8813, 0.4075], ["Ge", 0.8713, 0.6309, 0.4144], ["Ge", 0.0012, 0.2519, 0.3724], ["Ge", 0.2452, 0.9964, 0.3696], ["Ge", 0.0048, 0.7543, 0.3705], ["Ge", 0.2451, 0.4996, 0.3724], ["Ge", 0.4967, 0.2484, 0.3671], ["Ge", 0.7586, 0.0082, 0.3675], ["Ge", 0.4981, 0.7478, 0.3684], ["Ge", 0.7519, 0.5024, 0.3677], ["Ge", 0.125, 0.125, 0.3218], ["Ge", 0.375, 0.375, 0.3218], ["Ge", 0.125, 0.625, 0.3218], ["Ge", 0.375, 0.875, 0.3218], ["Ge", 0.625, 0.125, 0.3218], ["Ge", 0.875, 0.375, 0.3218], ["Ge", 0.625, 0.625, 0.3218], ["Ge", 0.875, 0.875, 0.3218], ["Ge", 0.0, 0.0, 0.2758], ["Ge", 0.25, 0.25, 0.2758], ["Ge", 0.0, 0.5, 0.2758], ["Ge", 0.25, 0.75, 0.2758], ["Ge", 0.5, 0.0, 0.2758], ["Ge", 0.75, 0.25, 0.2758], ["Ge", 0.5, 0.5, 0.2758], ["Ge", 0.75, 0.75, 0.2758], ["Ge", 0.125, 0.375, 0.2298], ["Ge", 0.375, 0.125, 0.2298], ["Ge", 0.125, 0.875, 0.2298], ["Ge", 0.375, 0.625, 0.2298], ["Ge", 0.625, 0.375, 0.2298], ["Ge", 0.875, 0.125, 0.2298], ["Ge", 0.625, 0.875, 0.2298], ["Ge", 0.875, 0.625, 0.2298], ["Ge", 0.0, 0.25, 0.1839], ["Ge", 0.25, 0.0, 0.1839], ["Ge", 0.0, 0.75, 0.1839], ["Ge", 0.25, 0.5, 0.1839], ["Ge", 0.5, 0.25, 0.1839], ["Ge", 0.75, 0.0, 0.1839], ["Ge", 0.5, 0.75, 0.1839], ["Ge", 0.75, 0.5, 0.1839], ["Ge", 0.125, 0.125, 0.1379], ["Ge", 0.375, 0.375, 0.1379], ["Ge", 0.125, 0.625, 0.1379], ["Ge", 0.375, 0.875, 0.1379], ["Ge", 0.625, 0.125, 0.1379], ["Ge", 0.875, 0.375, 0.1379], ["Ge", 0.625, 0.625, 0.1379], ["Ge", 0.875, 0.875, 0.1379], ["Ge", 0.0067, 0.9948, 0.0913], ["Ge", 0.2485, 0.2454, 0.0886], ["Ge", 0.9997, 0.5019, 0.0925], ["Ge", 0.2566, 0.7441, 0.0907], ["Ge", 0.4937, 0.0062, 0.0891], ["Ge", 0.7561, 0.2411, 0.0908], ["Ge", 0.5046, 0.4959, 0.093], ["Ge", 0.7462, 0.753, 0.0901], ["Ge", 0.1246, 0.3807, 0.0458], ["Ge", 0.3595, 0.1137, 0.0351], ["Ge", 0.1191, 0.8564, 0.0444], ["Ge", 0.399, 0.6299, 0.0453], ["Ge", 0.6196, 0.3622, 0.0476], ["Ge", 0.892, 0.1222, 0.0435], ["Ge", 0.636, 0.8999, 0.0443], ["Ge", 0.8702, 0.6189, 0.0455], ["Ge", 0.985, 0.2789, 0.9976], ["Ge", 0.2489, 0.9431, 0.9896], ["Ge", 0.97, 0.7559, 0.9957], ["Ge", 0.2738, 0.4949, 0.0052], ["Ge", 0.4779, 0.2683, 0.995], ["Ge", 0.7869, 0.9903, 0.9935], ["Ge", 0.5153, 0.776, 0.9979], ["Ge", 0.7601, 0.465, 0.0019], ["Zr", 0.4885, 0.2212, 0.6442], ["Sc", 0.1167, 0.2489, 0.8906], ["O", 0.9392, 0.4812, 0.8798], ["O", 0.3673, 0.6448, 0.7256], ["Sc", 0.29, 0.7245, 0.9317], ["Zr", 0.3097, 0.8872, 0.5821], ["O", 0.1807, 0.9999, 0.7011], ["O", 0.1607, 0.6856, 0.8846], ["O", 0.0077, 0.1812, 0.6918], ["Sc", 0.3006, 0.9699, 0.7526], ["N", 0.8474, 0.346, 0.9768], ["Zr", 0.2427, 0.7643, 0.6948], ["O", 0.6862, 0.4181, 0.5791], ["O", 0.2374, 0.1246, 0.7798], ["O", 0.4106, 0.389, 0.8752], ["O", 0.9769, 0.0059, 0.6334], ["Sc", 0.5393, 0.4496, 0.8099], ["Sc", 0.7648, 0.2604, 0.57], ["Zr", 0.7801, 0.5118, 0.7549], ["O", 0.7998, 0.6132, 0.6905], ["O", 0.7318, 0.3166, 0.5064], ["O", 0.6312, 0.9035, 0.7528], ["O", 0.8252, 0.9798, 0.6992], ["Sc", 0.0715, 0.5518, 0.9164], ["Sc", 0.2974, 0.4805, 0.8333], ["O", 0.7243, 0.1611, 0.7518], ["Sc", 0.3829, 0.2268, 0.763], ["Zr", 0.2551, 0.7562, 0.8219], ["O", 0.5965, 0.1919, 0.5686], ["O", 0.164, 0.4938, 0.574], ["O", 0.5953, 0.5209, 0.8713], ["O", 0.0004, 0.8055, 0.5576], ["O", 0.4664, 0.0364, 0.8649], ["Sc", 0.0903, 0.0626, 0.8132], ["Zr", 0.0171, 0.829, 0.6248], ["Zr", 0.5364, 0.9577, 0.8104], ["Zr", 0.7319, 0.2411, 0.9365], ["O", 0.6143, 0.0975, 0.6637], ["N", 0.482, 0.9296, 0.5017], ["O", 0.8245, 0.3663, 0.7191], ["O", 0.7659, 0.2291, 0.8751], ["Sc", 0.5372, 0.9728, 0.7035], ["Sc", 0.054, 0.8346, 0.8962], ["Zr", 0.2605, 0.4056, 0.6203], ["Sc", 0.5197, 0.3476, 0.5451], ["O", 0.6166, 0.1193, 0.4785], ["O", 0.2122, 0.8056, 0.6285], ["O", 0.9708, 0.0296, 0.7694], ["O", 0.4622, 0.0564, 0.7612], ["Sc", 0.7788, 0.5173, 0.8585], ["O", 0.6442, 0.862, 0.6664], ["N", 0.1144, 0.6349, 0.4832], ["Sc", 0.4933, 0.7088, 0.7723], ["Sc", 0.2967, 0.9739, 0.8824], ["O", 0.7171, 0.9532, 0.5736], ["O", 0.27, 0.1601, 0.884], ["O", 0.3865, 0.3999, 0.9791], ["Sc", 0.4848, 0.7539, 0.5193], ["Zr", 0.5518, 0.0119, 0.5562], ["O", 0.4262, 0.6098, 0.926], ["O", 0.1525, 0.4174, 0.8677], ["N", 0.404, 0.0538, 0.5926], ["Sc", 0.5334, 0.7021, 0.8792], ["O", 0.8534, 0.8107, 0.7641], ["N", 0.4932, 0.8206, 0.5781], ["O", 0.2056, 0.5686, 0.9612], ["O", 0.3728, 0.8025, 0.8818], ["N", 0.545, 0.2648, 0.9394], ["Sc", 0.6138, 0.7485, 0.6198], ["Sc", 0.2032, 0.1801, 0.688], ["O", 0.3734, 0.835, 0.9803], ["O", 0.1722, 0.3326, 0.7206], ["O", 0.2358, 0.1963, 0.5111], ["O", 0.0229, 0.6412, 0.6107], ["Sc", 0.8415, 0.0496, 0.8771], ["O", 0.7241, 0.0276, 0.8261], ["O", 0.8988, 0.881, 0.8667], ["Sc", 0.8061, 0.7937, 0.6969], ["N", 0.596, 0.5601, 0.7542], ["O", 0.1777, 0.8012, 0.7561], ["N", 0.1919, 0.9091, 0.936], ["O", 0.6866, 0.5228, 0.9538], ["O", 0.0055, 0.1244, 0.866], ["O", 0.8051, 0.1812, 0.631], ["N", 0.4086, 0.3551, 0.4868], ["Sc", 0.7323, 0.2354, 0.6922], ["N", 0.391, 0.8534, 0.7948], ["O", 0.0092, 0.3186, 0.7974], ["Zr", 0.2615, 0.1564, 0.5727], ["Sc", 0.7946, 0.7755, 0.8278], ["Zr", 0.5077, 0.4586, 0.9236], ["Sc", 0.4418, 0.2095, 0.877], ["Sc", 0.8169, 0.8065, 0.5538], ["N", 0.9231, 0.5375, 0.5248], ["O", 0.4207, 0.6212, 0.826], ["N", 0.1678, 0.2491, 0.6234], ["N", 0.1738, 0.5859, 0.799], ["O", 0.5507, 0.5247, 0.5124], ["N", 0.3833, 0.1885, 0.694], ["N", 0.7207, 0.4085, 0.8066], ["O", 0.3438, 0.4475, 0.6762], ["Zr", 0.1143, 0.664, 0.5502], ["Sc", 0.9866, 0.444, 0.5787], ["O", 0.9002, 0.4503, 0.635], ["N", 0.8566, 0.8746, 0.4886], ["N", 0.7714, 0.0718, 0.9425], ["O", 0.5236, 0.2496, 0.8168], ["O", 0.5702, 0.6003, 0.6514], ["Zr", 0.5019, 0.5014, 0.6985], ["Sc", 0.9956, 0.3289, 0.7341], ["O", 0.1733, 0.5996, 0.6816], ["N", 0.1624, 0.9082, 0.8427], ["N", 0.972, 0.6858, 0.9418], ["N", 0.3658, 0.4116, 0.7756], ["O", 0.5948, 0.7608, 0.9482], ["Sc", 0.9849, 0.5842, 0.6724], ["Sc", 0.7004, 0.2304, 0.8113], ["Sc", 0.0059, 0.0026, 0.7054], ["O", 0.7413, 0.6871, 0.8821], ["O", 0.7306, 0.6492, 0.5839], ["Sc", 0.7904, 0.9976, 0.7635], ["O", 0.9425, 0.2754, 0.5699], ["N", 0.3921, 0.3201, 0.5909], ["O", 0.3852, 0.8768, 0.7006], ["N", 0.8724, 0.608, 0.8077], ["Sc", 0.9856, 0.1814, 0.6249], ["O", 0.8352, 0.8215, 0.6258], ["O", 0.0704, 0.2592, 0.9505], ["Sc", 0.7711, 0.7035, 0.9433], ["Sc", 0.7669, 0.9975, 0.637], ["Zr", 0.0234, 0.4824, 0.8176], ["O", 0.6067, 0.7879, 0.826], ["Sc", 0.0098, 0.7094, 0.7594], ["N", 0.0019, 0.7775, 0.6914], ["Sc", 0.7292, 0.5439, 0.5319], ["Zr", 0.2264, 0.4974, 0.7348], ["N", 0.0079, 0.5195, 0.7401], ["N", 0.2793, 0.7574, 0.5287], ["Sc", 0.725, 0.4983, 0.6385], ["N", 0.6033, 0.3593, 0.6713], ["O", 0.6863, 0.7192, 0.5051], ["O", 0.1791, 0.0016, 0.5721], ["N", 0.8484, 0.8508, 0.9782]]}, "definitions": "The barrier for holes is the channel's valence edge less the insulator's, and that for electrons is the insulator's conduction edge less the channel's. By our own rule, the glass's valence edge passes over one filled level for every 20 anions, which in oxides usually puts it 0.2 to 0.7 eV under the highest, and with nitrogen can put it further. Its conduction edge passes over up to as many empty levels that are spread over fewer than ten atoms.", "run_times": ["r²SCAN and HSE06 on the channel's crystal in our DFT code (8 atoms): 44 s on 16 vCPUs (Intel Xeon).", "melt, quench and vibrations of the glass with PET-MAD, 6 runs (107 atoms): 823 to 3,523 s each on 4 vCPUs (AMD EPYC, Intel Xeon).", "r²SCAN relaxation of the glass in our DFT code, 6 runs (107 atoms): 228 to 383 s each on 16 vCPUs (AMD EPYC, Intel Xeon).", "levels of the glass in our DFT code, once with HSE06 and twice with dielectric-dependent PBE0, 6 runs (107 atoms): 353 to 442 s each on 16 vCPUs (AMD EPYC, Intel Xeon).", "melt and quench of the insulator on the channel with PET-MAD, 10 runs (231 atoms): 633 to 2,137 s each on 16 vCPUs (AMD EPYC, Intel Xeon).", "r²SCAN relaxation of the stack in our DFT code, 10 runs (231 atoms): 334 to 1,111 s each on 16 vCPUs (AMD EPYC, Intel Xeon)."]}